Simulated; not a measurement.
{"formula": "InP", "space_group": "F-43m", "property": "a dopant's or impurity's charge states, levels and formation energy", "of": {"defect": "Cr on In's site"}, "series": ["Guests on In's site in InP (F-43m)", "Cr on In's site in different crystals"], "results": {"r²SCAN+rVV10": {"method": {"name": "r²SCAN+rVV10 supercell at one k-point, searched from several starting structures in PBEsol, corrected for its size, and set against HSE06's band edges, with the energies of the states that are stable or nearly so from a larger supercell of 128 atoms at four k-points", "program": "VASP 6.6.1 for the supercells and the alignment of the band edges, and our DFT code for the host's permittivities, gap in HSE06 and competing phases, with our own scripts for the search, the relaxations and the size correction", "known_error": "As it's run here, against 45 measured levels of 3d metals on a site (19 in Si or Ge), this method was 0.21 eV off on average, or 17% of the gap (101% at worst), and mostly too high, where guessing mid-gap is 24% off. Any that it didn't find in the gap (8) count as at its edge. That missed our pass mark, since it often mistook the change from one guest to another. As it's run here, 30 levels of 3d metals were 0.19 eV from measured ones on average, or 22% of their mean depth, and mostly too high. Any that it didn't find in the gap (1) count as at its edge. The tests of the method as it's run here weren't blind: the calculation, and our rules for which values count, were refined after results on those cases had been seen, though nothing was fitted to them. With earlier builds and no larger supercell, a blind test passed our mark on 28 levels of Ti to Cu, nearly all in tetrahedral semiconductors, whose depths were 0.18 eV from measured ones on average (21% of the mean depth), though both in gaps of over 3.5 eV were 0.8 eV too high. Formation energies were checked only for 8 interstitial 3d metals in Si, and were 0.43 eV (16%) from measured ones on average, and mostly too low.", "formation_energies": "They are VASP's, all shifted by under 0.01 eV, which is our DFT code's difference from it on single points at a charge of 0, each with its own elements. That is because VASP's PAW files here are lighter."}, "values": {"host_band_gap_in_HSE06_eV": 1.42, "stable_charges": [1, 0, -1], "transition_levels": [{"charges": "+1/0", "above_valence_band_eV": 0.5, "below_conduction_band_eV": 0.92}, {"charges": "0/-1", "above_valence_band_eV": 1.03, "below_conduction_band_eV": 0.38}], "formation_energy_with_fermi_level_at_valence_band_top_eV": {"+1": 1.2, "0": 1.7, "-1": 2.73, "-2": 4.57}, "formation_energy_with_fermi_level_in_mid_gap_eV": 1.7, "growth_for_these_energies": {"favours_the_defect": "most", "chemical_potentials_from_elements_at_0_K_eV": {"Cr": -0.47, "In": 0.0}, "in_equilibrium_with": ["solid CrP from the Materials Project"]}, "unpaired_electrons": {"+1": 2, "0": 3, "-1": 4}}, "bader_charges": {"method": "Bader's partition of r²SCAN+rVV10's density in our DFT code, on VASP's structures and spins, in units of e. They are usually much smaller than formal charges.", "by_the_cell's_charge": {"+1": {"guest": 1.14, "atom_that_it_replaces": 0.97, "nearest_neighbours": [{"element": "P", "count": 4, "mean_charge": -0.95, "in_the_perfect_crystal": -0.97}]}, "0": {"guest": 1.12, "atom_that_it_replaces": 0.97, "nearest_neighbours": [{"element": "P", "count": 4, "mean_charge": -1.0, "in_the_perfect_crystal": -0.97}]}, "−1": {"guest": 1.02, "atom_that_it_replaces": 0.97, "nearest_neighbours": [{"element": "P", "count": 4, "mean_charge": -1.03, "in_the_perfect_crystal": -0.97}]}}}, "second_code": {"method": "Our DFT code repeated the stable states in r²SCAN+rVV10 as single points on VASP's structures and spins, with its own PAW files and its own energies of the elements. It then searched each for a lower electronic state, with the spin free and the atoms held. The structures, the band edges, any change in a larger supercell and any hydrogen-like estimate are taken from the first calculation, so those aren't checked.", "levels_above_valence_band": {"(+1/0)": {"VASP_eV": 0.5, "dft_eV": 0.52, "difference_as_percent_of_the_gap": 1.3}, "(0/−1)": {"VASP_eV": 1.03, "dft_eV": 1.05, "difference_as_percent_of_the_gap": 0.9}}, "formation_energy_from_the_elements_in_mid_gap": {"VASP_eV": 1.23, "dft_eV": 1.23, "difference_as_percent": 0.0}, "search_by_charge": {"+1": "It found no state more than 0.05 eV lower.", "0": "It found no state more than 0.05 eV lower.", "−1": "It found no state more than 0.05 eV lower."}}}, "HSE06": {"method": {"name": "HSE06 supercell at one k-point, with the atoms relaxed from where r²SCAN+rVV10 left them after a search in PBEsol, and corrected for its size, with r²SCAN+rVV10's changes of energy in a larger supercell of 128 atoms at four k-points", "program": "Our DFT code, after the semilocal runs in VASP 6.6.1, with our own scripts for the search, the relaxations and the size correction", "known_error": "As it's run here, against 45 measured levels of 3d metals on a site (19 in Si or Ge), this method was 0.18 eV off on average, or 16% of the gap (101% at worst), where guessing mid-gap is 24% off. Any that it didn't find in the gap (7) count as at its edge. That missed our pass mark, since it often mistook the change from one guest to another. As it's run here, 30 levels of 3d metals were 0.18 eV from measured ones on average, or 21% of their mean depth. Any that it didn't find in the gap (5) count as at its edge. The tests of the method as it's run here weren't blind: the calculation, and our rules for which values count, were refined after results on those cases had been seen, though nothing was fitted to them."}, "values": {"host_band_gap_eV": 1.41, "stable_charges": [1, 0, -1], "transition_levels": [{"charges": "+1/0", "above_valence_band_eV": 0.22, "below_conduction_band_eV": 1.19}, {"charges": "0/-1", "above_valence_band_eV": 0.79, "below_conduction_band_eV": 0.62}]}}, "DD-RSH-CAM": {"method": {"name": "DD-RSH-CAM supercell at one k-point, with the atoms relaxed from where r²SCAN+rVV10 left them after a search in PBEsol, and corrected for its size, with r²SCAN+rVV10's changes of energy in a larger supercell of 128 atoms at four k-points", "program": "Our DFT code, after the semilocal runs in VASP 6.6.1, with our own scripts for the search, the relaxations and the size correction", "known_error": "As it's run here, against 42 measured levels of 3d metals on a site (19 in Si or Ge), this method was 0.23 eV off on average, or 19% of the gap (89% at worst), where guessing mid-gap is 24% off. Any that it didn't find in the gap (7) count as at its edge. That missed our pass mark, since it often mistook the change from one guest to another. It gave no value for 3 more. As it's run here, 27 levels of 3d metals were 0.44 eV from measured ones on average, or 51% of their mean depth. We count that as a miss. Any that it didn't find in the gap (7) count as at its edge. It gave no value for 3 more, which may be the harder ones. The tests of the method as it's run here weren't blind: the calculation, and our rules for which values count, were refined after results on those cases had been seen, though nothing was fitted to them."}, "values": {"host_band_gap_eV": 1.45, "stable_charges": null, "transition_levels": [{"charges": "+1/0", "above_valence_band_eV": null, "below_conduction_band_eV": null}, {"charges": "0/-1", "above_valence_band_eV": 0.58, "below_conduction_band_eV": 0.87}]}}}, "formation_energy_from_the_elements_in_mid_gap": {"about": "The guest comes from its element at 0 K, and any atom that it replaces returns to its own, so no compound limits their chemical potentials. The Fermi level is in the middle of HSE06's gap, and each method has its own lowest charge there. The elements have r²SCAN's structures and magnetic orders in each method, but for weak moments and moves worth under 0.05 eV, and any change that r²SCAN found in a larger supercell is added in each. Unless it's noted otherwise, the r²SCAN and rev-vdW-DF2 values are VASP's, shifted by our DFT code's difference from it on single points in r²SCAN. The HSE06 value comes from the same code and supercells as its levels, with no dispersion forces. The rev-vdW-DF2 value comes from single points in VASP on r²SCAN's structures and spins, at each charge within 0.5 eV of the lowest in r²SCAN. HSE06's and rev-vdW-DF2's formation energies haven't been checked against measurements. HSE06's value rests on elemental Cr, and a hybrid is poorly suited to a magnetic metal.", "r²SCAN+rVV10": {"program": "VASP, shifted towards our DFT code", "charge": 0, "energy_eV": 1.23}, "HSE06": {"program": "our DFT code", "charge": 0, "energy_eV": 1.12, "by_charge_with_fermi_level_at_valence_band_top_eV": {"+1": 0.9, "0": 1.12, "−1": 1.92}}, "rev-vdW-DF2": {"program": "VASP, shifted towards our DFT code", "charge": 0, "energy_eV": 1.17}, "agreement": {"on_the_sign": "they agree", "spread_eV": 0.11, "spread_as_percent_of_the_mean_size": 9}}, "explaining_quantities": {"about": "These are for the first supercell, and the charges that came out stable, except those whose energy is only an estimate. Each functional relaxes from the last one's structure, and stops once it's predicted to gain under 8 meV more (16 in r²SCAN, after its first step), so distances may be a few hundredths of an Å off its own minimum, or still the last one's. One k-point can split bonds that should be equal, by as much as 6% for a soft centre in a narrow gap, and so a splitting of that size doesn't show a real distortion. A guest's move off its site may be false too. Orbitals are Kohn–Sham ones at the supercell's one k-point, which misses the band edges, and count from that functional's own valence-band top with no correction for the cell's charge, so they aren't transition levels. The nearest atoms needn't all be bonded.", "host_band_edges_on_r²SCAN+rVV10's_structure_with_the_mean_potentials_aligned": {"r²SCAN+rVV10": {"valence_band_top_eV": 0.0, "conduction_band_bottom_eV": 1.06}, "HSE06": {"valence_band_top_eV": -0.24, "conduction_band_bottom_eV": 1.18}}, "host_static_permittivity_in_r²SCAN_principal_values": [12.5, 12.5, 12.5], "r²SCAN+rVV10": {"moments_and_shares": "within VASP's atomic spheres", "nearest_atoms_of_the_replaced_atom_Å": {"P": [2.54, 2.55, 2.55, 2.55]}, "by_charge": {"+1": {"nearest_atoms_Å": {"P": [2.34, 2.34, 2.34, 2.34]}, "guest_off_its_site_Å": 0.06, "largest_move_of_a_host_atom_Å": 0.25, "the_cell's_moment_μB": 2, "moment_on_the_guest_μB": 2.35, "highest_filled_orbital": {"eV": -0.2, "percent_on_the_guest": 3}, "lowest_empty_orbital": {"eV": 0.4, "percent_on_the_guest": 58}}, "0": {"nearest_atoms_Å": {"P": [2.37, 2.38, 2.38, 2.38]}, "guest_off_its_site_Å": 0.04, "largest_move_of_a_host_atom_Å": 0.2, "the_cell's_moment_μB": 3, "moment_on_the_guest_μB": 2.79, "highest_filled_orbital": {"eV": 0.1, "percent_on_the_guest": 53}, "lowest_empty_orbital": {"eV": 0.78, "percent_on_the_guest": 60}}, "-1": {"nearest_atoms_Å": {"P": [2.39, 2.39, 2.41, 2.42]}, "guest_off_its_site_Å": 0.03, "largest_move_of_a_host_atom_Å": 0.16, "the_cell's_moment_μB": 4, "moment_on_the_guest_μB": 3.16, "highest_filled_orbital": {"eV": 0.73, "percent_on_the_guest": 64}, "lowest_empty_orbital": {"eV": 1.26, "percent_on_the_guest": 65}}}}, "HSE06": {"moments_and_shares": "Hirshfeld's and Voronoi's, in our DFT code", "nearest_atoms_of_the_replaced_atom_Å": {"P": [2.54, 2.55, 2.55, 2.55]}, "by_charge": {"+1": {"nearest_atoms_Å": {"P": [2.36, 2.36, 2.37, 2.37]}, "guest_off_its_site_Å": 0.07, "largest_move_of_a_host_atom_Å": 0.23, "the_cell's_moment_μB": 2, "moment_on_the_guest_μB": 2.85, "highest_filled_orbital": {"eV": -0.23, "percent_on_the_guest": 2}, "lowest_empty_orbital": {"eV": 0.75, "percent_on_the_guest": 41}}, "0": {"nearest_atoms_Å": {"P": [2.4, 2.41, 2.41, 2.41]}, "guest_off_its_site_Å": 0.05, "largest_move_of_a_host_atom_Å": 0.17, "the_cell's_moment_μB": 3, "moment_on_the_guest_μB": 3.2, "highest_filled_orbital": {"eV": -0.2, "percent_on_the_guest": 2}, "lowest_empty_orbital": {"eV": 1.24, "percent_on_the_guest": 46}}, "-1": {"nearest_atoms_Å": {"P": [2.42, 2.42, 2.45, 2.46]}, "guest_off_its_site_Å": 0.03, "largest_move_of_a_host_atom_Å": 0.13, "the_cell's_moment_μB": 4, "moment_on_the_guest_μB": 3.62, "highest_filled_orbital": {"eV": 0.29, "percent_on_the_guest": 35}, "lowest_empty_orbital": {"eV": 2.01, "percent_on_the_guest": 55}}}}, "DD-RSH-CAM": {"moments_and_shares": "Hirshfeld's and Voronoi's, in our DFT code", "nearest_atoms_of_the_replaced_atom_Å": {"P": [2.54, 2.55, 2.55, 2.55]}, "by_charge": {"+1": {"is_settled": false, "nearest_atoms_Å": {"P": [2.42, 2.42, 2.44, 2.44]}, "guest_off_its_site_Å": 0.11, "largest_move_of_a_host_atom_Å": 0.2, "the_cell's_moment_μB": 2, "moment_on_the_guest_μB": 3.31, "highest_filled_orbital": {"eV": -0.21, "percent_on_the_guest": 1}, "lowest_empty_orbital": {"eV": 0.58, "percent_on_the_guest": 12}}, "0": {"is_settled": false, "nearest_atoms_Å": {"P": [2.41, 2.42, 2.42, 2.43]}, "guest_off_its_site_Å": 0.06, "largest_move_of_a_host_atom_Å": 0.16, "the_cell's_moment_μB": 3, "moment_on_the_guest_μB": 3.36, "highest_filled_orbital": {"eV": -0.18, "percent_on_the_guest": 1}, "lowest_empty_orbital": {"eV": 1.3, "percent_on_the_guest": 39}}, "-1": {"is_settled": false, "nearest_atoms_Å": {"P": [2.45, 2.45, 2.48, 2.48]}, "guest_off_its_site_Å": 0.03, "largest_move_of_a_host_atom_Å": 0.1, "the_cell's_moment_μB": 4, "moment_on_the_guest_μB": 3.71, "highest_filled_orbital": {"eV": 0.0, "percent_on_the_guest": 20}, "lowest_empty_orbital": {"eV": 2.63, "percent_on_the_guest": 44}}}}}, "structure": {"host": {"relaxed_in": "r²SCAN+rVV10", "relaxed_by": "our DFT code", "cell": {"a": 5.886}, "sites": [["In", "4a", 0, 0, 0], ["P", "4c", 0.25, 0.25, 0.25]], "starting_structure": "a measured one from the Crystallography Open Database"}, "defect_in_r²SCAN+rVV10": {"supercell_vectors_Å": [[-8.829, 0.0, 8.829], [0.0, 8.829, 8.829], [-8.829, 8.829, 0.0]], "the_16_nearest_atoms_from_the_guest_by_charge_Å": {"+1": [["P", 1.32, 1.41, 1.32], ["P", -1.33, 1.4, -1.32], ["P", 1.37, -1.3, -1.38], ["P", -1.38, -1.3, 1.37], ["In", 2.93, -2.87, 0.02], ["In", 0.01, -2.87, 2.93], ["In", -0.02, -2.87, -2.94], ["In", -2.95, -2.87, -0.03], ["In", 2.92, 0.06, 2.92], ["In", -2.93, 0.06, -2.92], ["In", -2.94, 0.09, 2.93], ["In", 2.94, 0.09, -2.95], ["In", 2.92, 2.99, -0.04], ["In", -0.03, 2.99, 2.92], ["In", 0.02, 2.99, -2.92], ["In", -2.93, 2.99, 0.03]], "0": [["P", 1.42, 1.27, 1.41], ["P", -1.41, 1.29, -1.42], ["P", -1.35, -1.4, 1.37], ["P", 1.37, -1.4, -1.36], ["In", 2.92, 2.86, 0.01], ["In", -2.92, 2.86, -0.02], ["In", 0.02, 2.86, 2.92], ["In", -0.02, 2.86, -2.93], ["In", -2.92, -0.03, 2.92], ["In", 2.92, -0.03, -2.92], ["In", -2.92, -2.94, -0.01], ["In", 0.0, -2.94, -2.92], ["In", 2.93, -2.94, 0.0], ["In", 0.0, -2.94, 2.93], ["In", -2.95, -0.04, -2.96], ["In", 2.96, -0.04, 2.96]], "-1": [["P", -1.37, -1.41, 1.35], ["P", 1.34, -1.41, -1.38], ["P", 1.37, 1.43, 1.38], ["P", -1.38, 1.41, -1.39], ["In", -2.89, 0.01, 2.87], ["In", 2.87, 0.01, -2.9], ["In", 2.89, 0.07, 2.9], ["In", 2.9, -2.9, -0.03], ["In", -0.03, -2.91, 2.91], ["In", -2.91, 0.07, -2.92], ["In", -2.93, -2.9, 0.0], ["In", 0.0, -2.91, -2.94], ["In", 2.89, 2.96, 0.02], ["In", -2.91, 2.95, -0.05], ["In", 0.02, 2.96, 2.9], ["In", -0.05, 2.96, -2.92]]}}}, "notes": {"on all the methods": ["Charges from +3 to −3 were calculated, in a supercell of 54 atoms whose images lie 12.5 Å apart. There, at one mean-value k-point, away from Γ, VASP relaxed 55 defect structures with PBEsol, and then, with r²SCAN+rVV10, the best at each charge that the defect held. A relaxation stops, often at its first step in the second functional, once it is predicted to gain under 4 meV more in the first or 8 meV in the second (16 after its first step), and that gain is counted. One that runs out of steps may have up to 50 meV left. The size correction (after Kumagai and Oba) uses a static permittivity of 12.5. Of the structures in PBEsol, 16 began from random distortions, at charges of +1, 0, −1 and −2. Where PBEsol left other forms near the best there, the lowest few were relaxed in r²SCAN+rVV10 too. That stage found no clearly lower state that is counted.", "Only the nearest neighbours are listed, so longer bonds may be left out.", "Every value leaves out spin–orbit coupling, which in r²SCAN+rVV10 narrows the host's gap by 0.03 eV (3%).", "The host was relaxed with its symmetry kept. On a coarser k-mesh that both codes took, VASP's gap with the supercell's PAW files differs from our DFT code's in HSE06 by −0.004 eV (−0.2%), and in DD-RSH-CAM by −0.016 eV (−1.1%).", "DD-RSH-CAM's share of exact exchange comes from the electronic permittivity in r²SCAN, and wasn't made self-consistent. Fitted to the screening in the random-phase approximation on r²SCAN's bands, its inverse range is 1.20 Å⁻¹.", "The search can still miss a lower structure. In 91 settled defects of a random sample, twelve further random starting structures at each charge that they held lowered the least energy at some Fermi level by over 0.1 eV in 11, in r²SCAN's first supercell. The median of those falls was 0.4 eV (17% of the gap), and the largest 1.9 eV. Counting unstable charges too, 27 of 424 states fell by over 0.1 eV. This record's values include no such further random structures.", "To scale any error here, 0.1 eV is 7.1% of this crystal's gap in HSE06. The tests and other runs of ours that the methods' notes cite mostly used earlier builds of the programs."], "on r²SCAN+rVV10": ["Aligned by the mean electrostatic potential, HSE06's valence-band top lies 0.24 eV below r²SCAN+rVV10's, and its conduction-band bottom 0.12 eV above r²SCAN+rVV10's, whose gap is 1.06 eV with the supercell's settings. Unless it is said below, a deep level stays put while those edges move, so its depth changes by that edge's shift.", "With r²SCAN+rVV10, VASP also relaxed the states that are stable or nearly so in a larger supercell, of 128 atoms whose images lie 16.6 Å apart, and corrected them likewise. That changed their energies by −0.04 eV at +1, +0.14 eV at 0 and +0.13 eV at −1. In that cell they and the perfect crystal were last relaxed with four k-points in place of one, which by itself changed their energies by up to 0.09 eV. The results include those changes, while the structures and the relaxation that follows a capture are the first cell's. Any other charge takes the change of the nearest one that was repeated. Counting from the valence-band top, the first cell alone gave (+1/0) at 0.31 eV; (0/−1) at 1.04 eV. A still larger cell might move (+1/0) and the formation energy by up to as much again, either way.", "At a charge of +1, with two unpaired electrons and 81% of the atoms' spin on one Cr, it has 4 P at 2.34 Å, where In had 4 P at 2.55 Å. At a charge of 0, with three unpaired electrons and 86% of the atoms' spin on one Cr, it has 4 P at 2.38 Å, where In had 4 P at 2.55 Å. At a charge of −1, with four unpaired electrons and 87% of the atoms' spin on one Cr, it has 4 P at 2.39 to 2.42 Å, where In had 4 P at 2.55 Å.", "At a charge of +1 the defect can capture an electron from the conduction-band bottom, which frees 0.92 eV. The atoms then move, by 2.3 amu^½ Å in mass-weighted distance, and give 0.25 eV to phonons. Of that relaxation, 0.04 eV is the correction for the cell's size, mostly for the ions' polarisation beyond it. The motion and its forces are only those within the cell. By the forces that set off that motion, the phonons' mean energy is 29 meV. Any error in HSE06's gap passes into these energies. This isn't the light of a transition within Cr's own d or f shells, which wasn't calculated. In our tests of an earlier version of this method in GaN, emission peaks were 0.15 to 0.9 eV too low, or 4 to 26% of its gap. In r²SCAN+rVV10 a larger supercell with four k-points makes the relaxation energy 28% lower. If the defect's level is nearly degenerate, those four can hide a real Jahn–Teller distortion, and that cell's value may itself be too low. Neither cell's value is known to be right. This capture's own is the first cell's, so it and the distance, Huang–Rhys factor, barrier and emission that go with it can't be trusted. The zero-phonon line doesn't depend on it.", "Where Cr has a partly filled d or f shell, its levels are less sure, since r²SCAN misplaces such a shell.", "With the Fermi level at the valence-band top, the formation energy is 8.18 eV at a charge of −3. By these runs that charge is never stable, and in a larger cell the defect may not keep it.", "No formation energy is given at a charge of +3, where the spin that lay lowest in PBEsol had some of its charge in a band, so that the one that was kept may be an excited state.", "The chemical potentials rest on energies at 0 K in r²SCAN+rVV10, by our DFT code, of the elements, the host and any competing phases, each relaxed within its symmetry and searched for lower magnetic states in small cells. Those phases were picked from lists of known and predicted crystals by earlier calculations and learned potentials' estimates, so one may have been missed. Unmeasured cells that seem to be only the host with a little of the guest weren't counted.", "The formation energy depends only on the difference between the two chemical potentials, and other pairs may give the same."], "on HSE06": ["Our DFT code then relaxed the perfect cell and eight of the defect's structures in HSE06, on the same lattice but without dispersion forces. The perfect cell's atoms hardly moved. The valence-band top is the perfect cell's highest level, moved by HSE06's step from its k-point to the true top, and the gap of 1.4 eV is HSE06's by our DFT code.", "At each structure's end our DFT code searched for a lower electronic state, with the net spin free. The atoms were held in that search, so it can miss a state that is lower only once they have moved. At a charge of +3 it found a state 0.53 eV lower, with a net moment of 2.0 μB, which isn't counted, since a carrier is in a band or a wide orbital there, which gains too much by exchange with itself in so small a cell.", "With r²SCAN+rVV10, VASP also relaxed the states that are stable or nearly so in a larger supercell, of 128 atoms whose images lie 16.6 Å apart, and corrected them likewise. That changed their energies by −0.04 eV at +1, +0.14 eV at 0 and +0.13 eV at −1. In that cell they and the perfect crystal were last relaxed with four k-points in place of one, which by itself changed their energies by up to 0.09 eV. HSE06 wasn't run in that cell, and its energies at those charges are given the same changes. A still larger cell might move a level by up to as much again, either way. Any other charge takes the change of the nearest one that was repeated.", "As the Fermi level rises through the gap, the defect's charge goes from +1 to 0, then −1. (+1/0) lies 0.22 eV above the valence-band top and 1.19 eV below the conduction-band bottom. (0/−1) lies 0.79 eV above the valence-band top and 0.62 eV below the conduction-band bottom.", "Counting from the valence-band top, the study from r²SCAN+rVV10's energies, in the same gap, has (+1/0) at 0.50 eV; (0/−1) at 1.03 eV.", "At a charge of +1, with two unpaired electrons and 77% of the atoms' spin on one Cr, it has 4 P at 2.36 Å, where In had 4 P at 2.55 Å. At a charge of 0, with three unpaired electrons and 89% of the atoms' spin on one Cr, it has 4 P at 2.40 Å, where In had 4 P at 2.55 Å. At a charge of −1, with four unpaired electrons and 90% of the atoms' spin on one Cr, it has 4 P at 2.42 to 2.46 Å, where In had 4 P at 2.55 Å.", "In HSE06 some of the charge is in a band at a charge of −3, so that state is left out.", "The defect's own relaxation in HSE06 gained 0.04 eV at +3, 0.03 eV at +1, 0.03 eV at 0, 0.05 eV at −1 and 0.03 eV at −2.", "At a charge of −1 the defect can capture a hole from the valence-band top, which frees 0.79 eV. The atoms then move, by 2.7 amu^½ Å in mass-weighted distance, and give 0.17 eV to phonons, so the emission peaks at 0.63 eV. Of that relaxation, 0.04 eV is the correction for the cell's size, mostly for the ions' polarisation beyond it. The motion and its forces are only those within the cell. By the forces that set off that motion, the phonons' mean energy is 25 meV, and so the Huang–Rhys factor is 6.5. That makes the band 0.15 eV wide at half its height in the cold, and 0.23 eV at 300 K. The two states' parabolas cross 0.59 eV up, which is the classical barrier to capture without light. Any error in HSE06's gap passes into these energies. Stiff modes rule the phonons' mean energy, so the Huang–Rhys factor is a lower bound. This isn't the light of a transition within Cr's own d or f shells, which wasn't calculated. This hybrid's light, as it's calculated here, wasn't checked against measurement.", "Where Cr has a partly filled d or f shell, its levels are less sure, since its starting structures and spins come from semilocal functionals, and a hybrid too can misplace such a shell."], "on DD-RSH-CAM": ["Our DFT code then relaxed the perfect cell and eight of the defect's structures in DD-RSH-CAM, on the same lattice but without dispersion forces. The perfect cell's atoms hardly moved. The valence-band top is the perfect cell's highest level, moved by DD-RSH-CAM's step from its k-point to the true top, and the gap of 1.5 eV is DD-RSH-CAM's by our DFT code. DD-RSH-CAM's share of exact exchange falls from 100% at short range to 10% at long range, which is the inverse of the crystal's electronic permittivity, and is half way between at 0.4 Å.", "A carrier is widely spread in the hybrid. In so small a cell such a hole's exchange with itself and the size correction tend to make its level too deep, and it may really be shallow. The levels beside a charge of +1 aren't settled.", "At each structure's end our DFT code searched for a lower electronic state, with the net spin free. The atoms were held in that search, so it can miss a state that is lower only once they have moved. For the states that count it found none more than 0.03 eV lower.", "With r²SCAN+rVV10, VASP also relaxed the states that are stable or nearly so in a larger supercell, of 128 atoms whose images lie 16.6 Å apart, and corrected them likewise. That changed their energies by −0.04 eV at +1, +0.14 eV at 0 and +0.13 eV at −1. In that cell they and the perfect crystal were last relaxed with four k-points in place of one, which by itself changed their energies by up to 0.09 eV. DD-RSH-CAM wasn't run in that cell, and its energies at those charges are given the same changes. A still larger cell might move a level by up to as much again, either way. Any other charge takes the change of the nearest one that was repeated.", "As the Fermi level rises through the gap, the defect's charge seems to go from +1 to 0, then −1. (+1/0) isn't settled, and came out 0.09 eV above the valence-band top and 1.36 eV below the conduction-band bottom. (0/−1) lies 0.58 eV above the valence-band top and 0.87 eV below the conduction-band bottom.", "Counting from the valence-band top, the study from r²SCAN+rVV10's energies, in HSE06's gap of 1.4 eV, has (+1/0) at 0.50 eV; (0/−1) at 1.03 eV. That puts (+1/0) 0.92 eV and (0/−1) 0.38 eV below HSE06's conduction-band bottom.", "At a charge of +1, with two unpaired electrons and 72% of the atoms' spin on one Cr, it has 4 P at 2.43 Å, where In had 4 P at 2.55 Å. At a charge of 0, with three unpaired electrons and 87% of the atoms' spin on one Cr, it has 4 P at 2.42 Å, where In had 4 P at 2.55 Å. At a charge of −1, with four unpaired electrons and 92% of the atoms' spin on one Cr, it has 4 P at 2.45 to 2.48 Å, where In had 4 P at 2.55 Å.", "In DD-RSH-CAM some of the charge is in a band at a charge of +3 and −3, so those are left out.", "The defect's own relaxation in DD-RSH-CAM gained 0.14 eV at +1, 0.07 eV at 0, 0.12 eV at −1 and 0.05 eV at −2. At a charge of +1 a carrier has a wide orbital, which in so small a cell gains up to 0.17 eV too much by exchange with itself, so it may be bound that much less.", "At a charge of 0 the defect can capture an electron from the conduction-band bottom, which frees 0.87 eV. The atoms then move, by 2.8 amu^½ Å in mass-weighted distance, and give 0.26 eV to phonons. Of that relaxation, 0.04 eV is the correction for the cell's size, mostly for the ions' polarisation beyond it. The motion and its forces are only those within the cell. By the forces that set off that motion, the phonons' mean energy is 32 meV. Any error in DD-RSH-CAM's gap passes into these energies. This isn't the light of a transition within Cr's own d or f shells, which wasn't calculated. This hybrid's light, as it's calculated here, wasn't checked against measurement. In r²SCAN+rVV10 a larger supercell with four k-points makes the relaxation energy 27% lower. If the defect's level is nearly degenerate, those four can hide a real Jahn–Teller distortion, and that cell's value may itself be too low. Neither cell's value is known to be right. This capture's own is the first cell's, so it and the distance, Huang–Rhys factor, barrier and emission that go with it can't be trusted. The zero-phonon line doesn't depend on it.", "Where Cr has a partly filled d or f shell, its levels are less sure, since its starting structures and spins come from semilocal functionals, and a hybrid too can misplace such a shell."]}, "run_times": ["HSE06 single point, with a search for lower states, in our DFT code (54 atoms): 14 s on one H200.", "HSE06 relaxation, with a search for lower states, in our DFT code (54 atoms): 9 s on one H200.", "HSE06 band edges of the host in our DFT code (2 atoms): 5 s on 16 vCPUs (AMD EPYC).", "HSE06 relaxation, with a search for lower states, in our DFT code, 9 runs (54 atoms): 671 to 2,470 s each on 8 vCPUs (AMD EPYC, Intel Xeon).", "DD-RSH-CAM single point, with a search for lower states, in our DFT code (54 atoms): 15 s on one H200.", "DD-RSH-CAM relaxation, with a search for lower states, in our DFT code (54 atoms): 28 s on one H200.", "DD-RSH-CAM band edges of the host in our DFT code (2 atoms): 7 s on 16 vCPUs (AMD EPYC).", "DD-RSH-CAM relaxation, with a search for lower states, in our DFT code, 8 runs (54 atoms): 912 to 5,402 s each on 8 vCPUs (AMD EPYC, Intel Xeon).", "HSE06 single point, with a search for lower states, in our DFT code (54 atoms): 1,110 s on 8 vCPUs (Intel Xeon).", "DD-RSH-CAM single point, with a search for lower states, in our DFT code (54 atoms): 697 s on 8 vCPUs (AMD EPYC).", "HSE06 single point of a reference in our DFT code, 2 runs (1 to 2 atoms): 20 to 29 s each on 8 vCPUs (AMD EPYC).", "r²SCAN+rVV10 single point, with a search for lower states, in our DFT code, 4 runs (54 atoms): 57 to 353 s each on 8 vCPUs (AMD EPYC, Intel Xeon).", "r²SCAN+rVV10 single point of a reference in our DFT code, 2 runs (1 to 2 atoms): 4 to 6 s each on 8 vCPUs (AMD EPYC)."]}